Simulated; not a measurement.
{"formula": "Tl2RuCl4F2", "space_group": "C2/m", "property": "band gap", "method": {"name": "HSE06, without phonons or spin–orbit coupling", "program": "dft", "known_error": "In our one test on a magnet of a 4d or 5d metal HSE06's gap was about 2 eV wider than the measured one, and in 44 magnetic insulators of 3d metals it missed by 0.7 eV on average."}, "notes": ["Whether the gap is direct is judged in the zone of the magnetic cell, which is twice as large as the crystal's primitive cell and folds its bands.", "Spin–orbit coupling, which is left out, may change this gap.", "The remaining notes are on the crystal's structure and ground state.", "The magnetic orders were compared without spin–orbit coupling, which is strong on Ru, and can change which is lowest.", "r²SCAN+rVV10 can choose the wrong magnetic order, or give one to a crystal that really has none."], "values": {"band_gap_eV": 1.89, "gap_type": "indirect, but nearly direct", "least_direct_gap_eV": 1.92, "band_gap_with_spin_orbit_eV": null}, "structure": {"cell": {"a": 10.897, "b": 6.844, "c": 5.465, "beta": 99.79}, "sites": [["Tl", "4i", 0.3346, 0, 0.6915], ["Ru", "2a", 0, 0, 0], ["Cl", "8j", 0.0987, 0.2445, 0.8037], ["F", "4i", 0.1366, 0, 0.2646]], "relaxed_in": "r²SCAN+rVV10", "starting_structure": "a calculated one from the Alexandria database"}, "ground_state": {"method": "r²SCAN+rVV10", "program": "dft", "energy_above_hull_meV_per_atom": 7, "band_gap_eV": 0.77, "band_gap_with_spin_orbit_eV": 0.75, "magnetic_order": "antiferromagnetic"}, "notes_on_the_results": {"notes": ["HSE06 with spin–orbit coupling isn't set up here for magnets. The change that the coupling makes in r²SCAN+rVV10 would leave a gap of 1.87 eV, but what it does to this partly filled shell there needn't hold in HSE06."]}, "run_times": {"this_property": ["HSE06 single point with band energies (18 atoms, 18 k-points, bands at 10 k-points, spin-polarised): 39 s on 16 vCPUs (Intel Xeon)."]}}